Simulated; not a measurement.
{"formula": "TmCd", "space_group": "Pm-3m", "property": "orbital make-up of the electronic states", "method": {"name": "r²SCAN, with Löwdin's projections of the states", "program": "our DFT code", "known_error": "In our tests on 61 crystals, our DFT code and VASP agreed within 0.05 eV on a centre and 1 point on a share nine times in ten, but another choice of orbitals often changes a share by 10 to 60% of itself, and typically moves a centre by 0.1 eV, or by 0.3 for an early metal's d and 0.7 for a metal's p."}, "notes": ["Our DFT code projects the states on free atoms' orbitals, made orthogonal by Löwdin's method, and our own script averages over energy, so counts and shares are approximate.", "A shell's centre is the mean energy of the middle 80% of its filled states, over all its element's atoms, and its marks are the means around their 10% and 90% points. Its count includes its share of the bonds, so a formally empty shell has one too.", "In our tests against measurement (in arXiv:1505.05245 and arXiv:2007.11150), r²SCAN put the d states of Zn and Cd 1.6 to 3.2 eV too high.", "Energies are from the Fermi level, and states are counted down to −17 eV. A shell may have gaps between its marks, so its centre is a mean and needn't be a level. Weight in a distant band can pull a mark far out, and the centre too.", "Densities of states are of both spins, and are converged to about 5%, except beside narrow peaks and in dips. Those at the Fermi level are averaged over about 0.1 eV, so beside a steep edge they take in its tail.", "The rest of the states lies in shells that aren't named, such as most elements' outer s, or in no orbital, as between the atoms. Most metals' empty p shells aren't projected on, so their neighbours' counts and shares take in part of that weight.", "The d shell of Tm is wide enough to take in part of the neighbours' states, so its weight in the filled states and at the Fermi level can be too high.", "The remaining notes are on the crystal's structure and ground state.", "Tm is calculated as trivalent, with its 4f electrons held in the core, so their moment and levels are left out. Its PAW file is pslibrary's, regenerated with an added f projector that was set by agreement with VASP."], "values": {"filled_shells": {"Tm 5d": {"electrons_per_atom": 2.4, "centre_eV": -1.8, "lower_mark_eV": -5.0, "upper_mark_eV": -0.3}, "Cd 4d": {"electrons_per_atom": 9.9, "centre_eV": -9.04, "lower_mark_eV": -9.2, "upper_mark_eV": -8.8}}, "states_at_the_fermi_level_per_eV_per_atom": 0.67, "mean_states_per_eV_per_atom_in_ranges_from_the_fermi_level": {"−1.5 to 0 eV": 0.61, "−0.3 to 0 eV": 0.64, "0 to 0.3 eV": 0.84, "0 to 1.5 eV": 0.76}, "shares_at_the_fermi_level_percent": {"Tm 5d": 79, "Cd 4d": 2, "the rest": 20}, "states_at_the_fermi_level_per_eV_per_atom_of_its_element": {"Tm 5d": 1.06, "Cd 4d": 0.02}}, "structure": {"cell": {"a": 3.668}, "sites": [["Tm", "1a", 0, 0, 0], ["Cd", "1b", 0.5, 0.5, 0.5]], "relaxed_in": "r²SCAN", "starting_structure": "a measured one from the Crystallography Open Database"}, "ground_state": {"method": "r²SCAN", "program": "our DFT code", "energy_above_hull_meV_per_atom": 0, "magnetic_order_without_4f_moments": "none"}, "notes_on_the_results": {"notes": ["Within 1.5 eV of the Fermi level the density of states, per eV and atom and averaged over about 0.1 eV, is highest (1.35) at +1.40 eV. Within 1.5 eV of the Fermi level it is lowest (0.18) at +0.80 eV."]}, "run_times": {"this_property": ["Our DFT code, r²SCAN single point with density of states (2 atoms, 10×10×10 k-mesh, 18×18×18 k-mesh for the density of states): 5 s on 4 vCPUs (AMD EPYC)."]}}